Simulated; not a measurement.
{"formula": "Ra3SeS2", "space_group": "P-3m1", "property": "refractive index and optical absorption", "method": {"name": "r²SCAN+rVV10 by independent particles, moved to HSE06's gap, without excitons, local fields, phonons or spin–orbit coupling", "program": "dft", "known_error": "In our tests on 54 crystals with direct gaps over 1.2 eV, it missed the refractive index measured below the gap by 3% on average, while Abbe numbers were about a quarter too high, and absorption near the edge was often only half the measured."}, "notes": ["The onsets share the error of HSE06's gap. In our tests on 150 semiconductors to which it gave 1 to 4 eV, HSE06 missed the measured gap by 0.3 eV on average, and was up to about 1 eV too narrow in ionic ones.", "The remaining notes are on the crystal's structure and ground state.", "Nearly all the compounds of Ra from which the hull is built are copies of like elements' compounds, so a missing competing phase is likelier than usual.", "The gap in r²SCAN+rVV10 is typically 20 to 30% too narrow, by our tests.", "With spin–orbit coupling a gap in r²SCAN+rVV10 is usually too narrow, so it needn't be nearer the real one than the gap without."], "caution": "Some of these results are doubtful; see the notes after them.", "structure": {"cell": {"a": 4.707, "c": 11.534}, "sites": [["Ra", "1a", 0, 0, 0], ["Ra", "2d", "1/3", "2/3", 0.326], ["Se", "1b", 0, 0, 0.5], ["S", "2d", "1/3", "2/3", 0.837]], "relaxed_in": "r²SCAN+rVV10", "starting_structure": "a guess, made by putting other elements into another crystal's structure, with its cell estimated from like compounds, by learned potentials and a fit to DFT's volumes"}, "values": {"refractive_index_at_long_wavelengths": 2.11, "electronic_permittivity": 4.46, "refractive_index_at_589_nm": 2.21, "birefringence_at_long_wavelengths": 0.002, "birefringence_at_589_nm": 0.002, "abbe_number": 14, "onset_of_direct_absorption_at_1_per_μm_eV": 3.21, "onset_above_band_gap_eV": 0.06, "onset_of_direct_absorption_at_10_per_μm_eV": 3.68, "direct_absorption_at_589_nm_per_μm": 0, "efficiency_of_an_ideal_solar_cell_0.5_μm_thick_by_direct_absorption_percent": 2.7}, "ground_state": {"method": "r²SCAN+rVV10", "program": "dft", "energy_above_hull_meV_per_atom": 3, "magnetic_order": "none"}, "notes_on_the_results": {"notes": ["Every transition is moved up by 0.58 eV, which makes the least direct gap 3.20 eV, as in HSE06. The band gap in HSE06 is 3.15 eV, and without phonons nothing is absorbed between the two.", "The transition across r²SCAN+rVV10's least direct gap, at M, is weak: its Kane energy 2|p|²/m is 0.95 eV, as a mean over polarisations (1.4 across c and 0.00 along c). The first transition at that point whose mean Kane energy is 1 eV or more lies 2.73 eV higher.", "The polarisations' onsets lie close together: their spread, from where one reaches 1 per μm to where all do, is 0.03 eV.", "Up to 10 eV, the mean ε₂, smoothed by 0.1 eV, has peaks of 6.0 at 6.6 eV and 7.4 at 7.7 eV.", "Sunlight (AM1.5G) offers 1.2 mA/cm² above the band gap of 3.15 eV, of which a film 500 nm thick on a mirror, with no reflection at its front, absorbs 1.0. With only the radiative loss of a perfect absorber with that gap, a film's efficiency would be 2.7%.", "Spin–orbit coupling, which is left out, narrows the least direct gap by 0.22 eV, and may move the onsets by as much."]}, "run_times": {"this_property": ["HSE06 single point with band energies (6 atoms, 50 k-points, bands at 5 k-points): 54 s on 16 vCPUs (Intel Xeon).", "r²SCAN+rVV10 single point with independent-particle optics, 2 runs (6 atoms, 72 k-points): 31 s (1 k-point for the optics, 31 empty bands) and 6.7 min (53 empty bands, k·p interpolation between the k-points) on 4 vCPUs (Intel Xeon).", "Together these used 43 vCPU-minutes."]}}